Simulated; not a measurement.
{"guest": "Zr", "face": "Mo(111)", "about": "Zr in place of Mo, from the face inwards. That bears on whether it gathers at the face of a growing film of Mo, or is buried in it. The face was cut from the crystal with a = 3.15 Å.", "method": "Plane-wave PAW DFT in VASP 6.6.1, with its usual datasets at 450 eV. rev-vdW-DF2 made the structures, from the proposals of the learned potential PET-MAD. RPBE, BEEF-vdW and r²SCAN+rVV10 are single points on those, with all lengths scaled to each one's own lattice. The face is an ideal one, in a small cell with no other defect, and energies are electronic unless they say otherwise. The slab is Mo36, 9.7 Å thick with its lowest 9 atoms held, in a cell of 0.52 nm² by 23.5 Å. Its k-mesh is 3×3 for structures and 5×5 for energies, which are extrapolated from a Gaussian smearing of 0.2 eV, and have a dipole correction. The slab's runs have no spin, and each state was tested for a magnet from one start in rev-vdW-DF2. As the clean slab relaxed, an atom moved by 0.34 Å from the ideal cut. Against rev-vdW-DF2's, lengths are +0.9% in RPBE, +0.6% in BEEF-vdW, +0.0% in r²SCAN+rVV10. The guest is counted from solid Zr, and the atom that it replaces from solid Mo.", "search": "One Mo atom was replaced in each of 4 of its planes. At each site, PET-MAD relaxed 32 starts up to 1.5 Å off the site, and DFT the lowest one or two that stayed within 2.4 Å of it and left the other atoms on theirs. Any structure in which whole planes of the film had slid was set aside, even if lower, since these values are for the unfaulted film. The guest may be lower between the atoms, on top of the face, or where a neighbour has filled the site, none of which is sought here, and nor is any barrier.", "known_errors": ["Our check against measurements, mostly quoted ones, had only lone atoms in pure metals, with no halogen and only two on a lattice site. It added the interstitials' zero-point energies. For the deepest H's energy against the enthalpy of solution in the bulk, in 14 cases (H), rev-vdW-DF2 was off by a mean 0.11 eV (24% of their mean size), and by 21% in the changes between them, which met our mark. The first figure is 42% in RPBE, 52% in BEEF-vdW and 23% in r²SCAN+rVV10. For the face's state against the deepest, beside the enthalpy of segregation, in 15 cases (C, S, Si and H), rev-vdW-DF2 was off by a mean 0.29 eV (23% of their mean size), and by 56% in the changes between them, which missed our mark. The first figure is 25% in RPBE, 25% in BEEF-vdW and 30% in r²SCAN+rVV10. Those on a lattice site were off by 0.70 eV (50%) and 0.75 eV (79%), against measurements that we had marked beforehand as weak.", "In random samples, the differences between a case's states and tops moved by a mean 0.01 eV (1% of their mean size) and at most 0.10 eV, in 174 cases, with two more k-points each way in rev-vdW-DF2. Lone atoms' formation energies then moved by a mean 0.01 eV (1% of their mean size) and at most 0.14 eV, in 171 cases. The Bader charges' grid wasn't tested.", "Our DFT code, a second code with its own datasets, differed on the energies between states and tops by a mean 0.02 eV (1% of their mean size) and at most 0.14 eV, in 122 cases, and in r²SCAN+rVV10 by a mean 0.02 eV (1% of their mean size) and at most 0.15 eV, in 122 cases. It didn't repeat the formation energies.", "On lattice sites, a larger slab moved those differences in rev-vdW-DF2 by a mean 0.11 eV (13% of their mean size) and at most 0.53 eV, in 18 cases, and the formation energies by a mean 0.09 eV (5% of their mean size) and at most 0.59 eV, in 20 cases.", "Between the atoms, a larger slab moved those differences in rev-vdW-DF2 by a mean 0.08 eV (4% of their mean size) and at most 0.37 eV, in 9 cases, and the formation energies by a mean 0.05 eV (4% of their mean size) and at most 0.20 eV, in 9 cases.", "With three times the starts, on the same potential, 1 of 119 states and 1 of 15 tops were new or over 0.05 eV lower."], "sites": [{"site_under_the_outermost_atoms_Å": 0.0, "the_guest_lies": "in the site", "formation_energy_eV": {"rev-vdW-DF2": -1.06, "RPBE": -0.93, "BEEF-vdW": -0.95, "r²SCAN+rVV10": -1.1, "range": "0.17 eV, 17% of their mean size", "signs": "agree"}, "energy_over_that_at_5.2_Å_eV": {"rev-vdW-DF2": -1.12, "RPBE": -1.05, "BEEF-vdW": -1.03, "r²SCAN+rVV10": -1.24, "range": "0.21 eV, 19% of their mean size", "signs": "agree"}, "in_rev-vdW-DF2": {"move_off_the_site_Å": 0.31, "height_over_the_clean_face's_outermost_atoms_Å": 0.31, "nearest_neighbours_Å": {"Mo": [2.76, 2.82, 2.82, 2.82, 3.13, 3.13, 3.13]}, "bader_charge_e": 0.88, "largest_move_of_a_film_atom_Å": 0.05, "it_and_its_neighbours_Å": "Zr 0.00 0.00 0.31; Mo 0.00 0.00 -2.45; Mo 1.31 -2.27 -0.74; Mo -2.62 0.00 -0.74; Mo 1.31 2.27 -0.74; Mo -1.28 -2.21 -1.49; Mo 2.55 0.00 -1.49; Mo -1.28 2.21 -1.49"}}, {"site_under_the_outermost_atoms_Å": 0.7, "the_guest_lies": "in the site", "formation_energy_eV": {"rev-vdW-DF2": -0.31, "RPBE": -0.19, "BEEF-vdW": -0.26, "r²SCAN+rVV10": -0.22, "range": "0.12 eV, 49% of their mean size", "signs": "agree"}, "energy_over_that_at_5.2_Å_eV": {"rev-vdW-DF2": -0.37, "RPBE": -0.32, "BEEF-vdW": -0.34, "r²SCAN+rVV10": -0.36, "range": "0.05 eV, 14% of their mean size", "signs": "agree"}, "in_rev-vdW-DF2": {"move_off_the_site_Å": 0.26, "height_over_the_clean_face's_outermost_atoms_Å": -0.47, "nearest_neighbours_Å": {"Mo": [2.76, 2.76, 2.76, 2.84, 2.84, 2.84, 2.88, 3.22, 3.22, 3.22]}, "bader_charge_e": 0.85, "largest_move_of_a_film_atom_Å": 0.23, "it_and_its_neighbours_Å": "Zr 0.00 0.00 -0.47; Mo 1.28 -2.21 -1.53; Mo 1.28 2.21 -1.52; Mo -2.55 0.00 -1.52; Mo -1.40 2.42 0.05; Mo -1.40 -2.42 0.05; Mo 2.80 0.00 0.05; Mo 0.00 0.00 -3.36; Mo 2.57 0.00 -2.42; Mo -1.28 -2.22 -2.42; Mo -1.28 2.22 -2.42"}}, {"site_under_the_outermost_atoms_Å": 2.5, "the_guest_lies": "in the site", "formation_energy_eV": {"rev-vdW-DF2": 0.18, "RPBE": 0.26, "BEEF-vdW": 0.19, "r²SCAN+rVV10": 0.27, "range": "0.09 eV, 40% of their mean size", "signs": "agree"}, "energy_over_that_at_5.2_Å_eV": {"rev-vdW-DF2": 0.12, "RPBE": 0.13, "BEEF-vdW": 0.12, "r²SCAN+rVV10": 0.13, "range": "0.01 eV, 8% of their mean size", "signs": "agree"}, "in_rev-vdW-DF2": {"move_off_the_site_Å": 0.01, "height_over_the_clean_face's_outermost_atoms_Å": -2.47, "nearest_neighbours_Å": {"Mo": [2.61, 2.75, 2.76, 2.76, 2.76, 2.81, 2.81, 2.81, 3.13, 3.13, 3.13, 3.16, 3.16, 3.16]}, "bader_charge_e": 1.05, "largest_move_of_a_film_atom_Å": 0.14, "it_and_its_neighbours_Å": "Zr 0.00 0.00 -2.47; Mo 0.00 0.00 0.14; Mo 0.00 0.00 -5.22; Mo 1.31 -2.27 -3.35; Mo -2.62 0.00 -3.35; Mo 1.31 2.27 -3.35; Mo -1.30 -2.25 -1.41; Mo 2.60 0.00 -1.41; Mo -1.30 2.25 -1.41; Mo 1.28 -2.22 -0.67; Mo 1.28 2.22 -0.67; Mo -2.57 0.00 -0.67; Mo -1.30 -2.25 -4.26; Mo 2.60 0.00 -4.26; Mo -1.30 2.25 -4.26"}}, {"site_under_the_outermost_atoms_Å": 5.2, "the_guest_lies": "in the site", "formation_energy_eV": {"rev-vdW-DF2": 0.06, "RPBE": 0.12, "BEEF-vdW": 0.08, "r²SCAN+rVV10": 0.15, "range": "0.09 eV, 88% of their mean size", "signs": "agree"}, "in_rev-vdW-DF2": {"move_off_the_site_Å": 0.06, "height_over_the_clean_face's_outermost_atoms_Å": -5.13, "nearest_neighbours_Å": {"Mo": [2.7, 2.77, 2.78, 2.78, 2.78, 2.78, 2.78, 2.78, 3.19, 3.19, 3.19, 3.22, 3.22, 3.22]}, "bader_charge_e": 1.01, "largest_move_of_a_film_atom_Å": 0.09, "it_and_its_neighbours_Å": "Zr 0.00 0.00 -5.13; Mo 0.00 0.00 -7.84; Mo 0.00 0.00 -2.36; Mo -1.31 -2.27 -4.21; Mo 2.62 0.00 -4.21; Mo -1.31 2.27 -4.21; Mo 1.30 -2.26 -6.10; Mo -2.61 0.00 -6.10; Mo 1.30 2.26 -6.10; Mo 1.30 -2.24 -3.28; Mo -2.59 0.00 -3.28; Mo 1.30 2.25 -3.28; Mo -1.29 -2.23 -7.07; Mo 2.58 0.00 -7.07; Mo -1.29 2.23 -7.07"}}], "run_times": ["rev-vdW-DF2 single points on a crystal at several volumes in VASP, 2 runs (1 to 2 atoms): 289 to 353 s each on 16 vCPUs (AMD EPYC, Intel Xeon).", "RPBE single points on a crystal at several volumes in VASP, 2 runs (1 to 2 atoms): 25 to 52 s each on 16 vCPUs (AMD EPYC, Intel Xeon).", "BEEF-vdW single points on a crystal at several volumes in VASP, 2 runs (1 to 2 atoms): 356 to 420 s each on 16 vCPUs (AMD EPYC, Intel Xeon).", "r²SCAN+rVV10 single points on a crystal at several volumes in VASP, 2 runs (1 to 2 atoms): 94 to 272 s each on 16 vCPUs (AMD EPYC).", "a search with the learned potential PET-MAD, 5 runs (36 atoms): 22 to 40 s each on 16 vCPUs (AMD EPYC, Intel Xeon).", "rev-vdW-DF2 relaxation of a slab in VASP, with the learned potential PET-MAD choosing the steps, 6 runs (36 atoms): 417 to 848 s each on 16 vCPUs (AMD EPYC, Intel Xeon).", "rev-vdW-DF2 single point on a slab in VASP, with Bader's charges by critic2, 5 runs (36 atoms): 460 to 910 s each on 16 vCPUs (Intel Xeon).", "RPBE, BEEF-vdW and r²SCAN+rVV10 single points on a slab in VASP, 5 runs (36 atoms): 1,402 to 4,181 s each on 16 vCPUs (AMD EPYC, Intel Xeon).", "rev-vdW-DF2 test for spin in VASP, 5 runs (36 atoms): 1,068 to 7,250 s each on 16 vCPUs (AMD EPYC, Intel Xeon)."]}